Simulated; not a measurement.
{"formula": "CdZnTe2", "space_group": "I-42d", "property": "point defect", "of": {"defect": "Te on Cd's site"}, "method": {"name": "r²SCAN+rVV10 supercell at one k-point, searched from several starting structures in PBEsol, corrected for its size, and set against HSE06's band edges", "program": "VASP 6.6.1, with our DFT code for the band edges and the permittivity, and pydefect 0.10.1 for the correction", "known_error": "This sort of defect wasn't checked systematically, but donors' levels deeper than 0.1 eV were 0.4 eV from measured ones on average, and anion vacancies' 0.6 eV; formation energies were 0.5 eV off for Schottky and Frenkel pairs, nearly all in halides, and a like calculation of neutral oxygen vacancies was 0.8 eV off."}, "notes": ["Charges from +4 to −2 were calculated, in a supercell of 48 atoms whose images lie 11.8 Å apart. There, at one mean-value k-point, away from Γ, VASP relaxed 27 defect structures with PBEsol, and then, with r²SCAN+rVV10, the best at each charge that the defect held. A relaxation stops, often at its first step in the second functional, once it is predicted to gain under 4 meV more in the first or 8 meV in the second, and that gain is counted. One that runs out of steps may have up to 50 meV left. The size correction (after Kumagai and Oba) uses a static permittivity of 10.4 to 10.6 by axis.", "The remaining notes are on the crystal's structure and ground state.", "Only estimates put some other structures of this formula higher, so one may still be lower. They rest partly on a stored DFT result in VASP's r²SCAN+rVV10, shifted by a fit to the scale of our DFT code's r²SCAN+rVV10, and partly on a structure that a learned potential relaxed, and DFT didn't.", "The gap in r²SCAN+rVV10 is typically 20 to 30% too narrow, by our tests.", "With spin–orbit coupling a gap in r²SCAN+rVV10 is usually too narrow, so it needn't be nearer the real one than the gap without."], "caution": "Some of these results are doubtful; see the notes after them.", "structure": {"cell": {"a": 6.321, "c": 12.476}, "sites": [["Cd", "4a", 0, 0, 0], ["Zn", "4b", 0, 0, 0.5], ["Te", "8d", 0.2745, 0.25, 0.125]], "relaxed_in": "r²SCAN+rVV10", "starting_structure": "a calculated one from the Materials Project"}, "values": {"host_band_gap_eV": 1.88, "stable_charges": [2, 1, 0, -1, -2], "transition_levels": [{"charges": "+2/+1", "above_valence_band_eV": 0.08, "below_conduction_band_eV": 1.8}, {"charges": "+1/0", "above_valence_band_eV": 0.46, "below_conduction_band_eV": 1.42}, {"charges": "0/-1", "above_valence_band_eV": 1.34, "below_conduction_band_eV": 0.53}, {"charges": "-1/-2", "above_valence_band_eV": 1.48, "below_conduction_band_eV": 0.4}], "formation_energy_with_fermi_level_at_valence_band_top_eV": {"+2": 0.97, "+1": 1.05, "0": 1.51, "-1": 2.86, "-2": 4.34}, "formation_energy_with_fermi_level_in_mid_gap_eV": 1.51, "growth_for_these_energies": {"favours_the_defect": "most", "chemical_potentials_from_elements_at_0_K_eV": {"Te": 0.0, "Cd": -1.03}, "in_equilibrium_with": ["elemental Te", "solid ZnTe from the Materials Project"]}, "opposite_growth": {"chemical_potentials_from_elements_at_0_K_eV": {"Te": -1.03, "Cd": 0.0}, "in_equilibrium_with": ["elemental Cd", "solid ZnTe from the Materials Project"], "adds_to_formation_energy_eV": 2.07}, "unpaired_electrons": {"+2": 0, "+1": 1, "0": 0, "-1": 1, "-2": 0}, "capture_of_a_carrier": {"charge_before": -1, "captures": "hole", "zero_phonon_line_eV": 1.35, "relaxation_energy_eV": 0.72, "mean_phonon_energy_meV": 9, "huang_rhys_factor": 76.1, "classical_barrier_to_nonradiative_capture_eV": 0.13, "emission_peak_if_radiative_eV": 0.62, "emission_width_at_300_K_eV": 0.46}}, "ground_state": {"method": "r²SCAN+rVV10", "program": "our DFT code", "energy_above_hull_meV_per_atom": 4, "magnetic_order": "none"}, "notes_on_the_results": {"notes": ["Aligned by the mean electrostatic potential, HSE06's valence-band top lies 0.24 eV below r²SCAN+rVV10's, and its conduction-band bottom 0.20 eV above r²SCAN+rVV10's, whose gap is 1.44 eV with the supercell's settings. These values leave out spin–orbit coupling, which narrows the ground state's gap by 0.26 eV. Unless it is said below, a deep level stays put while those edges move, so its depth changes by that edge's shift.", "At a charge of +2, it has 4 Te at 2.94 to 3.00 Å, where Cd had 4 Te at 2.82 Å. At a charge of +1, with one unpaired electron and 84% of the atoms' spin on two Te, it has 4 Te at 2.90 to 3.37 Å, where Cd had 4 Te at 2.82 Å, and lies 0.6 Å off the site. At a charge of 0, it has 3 Te at 2.88 to 2.95 Å, where Cd had 4 Te at 2.82 Å (of which 1 Te is now 3.69 Å away), and lies 1.0 Å off the site. At a charge of −1, with one unpaired electron and 80% of the atoms' spin on two Te, it has 3 Te at 2.87 to 3.31 Å and 1 Cd at 3.15 Å, where Cd had 4 Te at 2.82 Å (of which 1 Te is now 3.72 Å away), and lies 1.3 Å off the site, and one Te atom has moved 0.9 Å away from the defect's site. At a charge of −2, it has 1 Zn at 2.73 Å, 2 Te at 2.85 to 3.11 Å and 1 Cd at 2.93 Å, where Cd had 4 Te at 2.82 Å (of which 2 Te are now 3.74 Å away), and lies 1.7 Å off the site, and one Te atom has moved 1.3 Å away from the defect's site.", "These energies put the crystal 4 meV per atom above its competing phases of other formulas, which is within the functional's error, so it is taken as level with them, which narrows the chemical potentials' range or fixes them.", "At a charge of −1 the defect can capture a hole from the valence-band top, which frees 1.35 eV. The atoms then move, by 19.7 amu^½ Å in mass-weighted distance, and give 0.72 eV to phonons, so the emission peaks at 0.62 eV. Of that relaxation, 0.06 eV is the correction for the cell's size, mostly for the ions' polarisation beyond it. The motion and its forces are only those within the cell. By the forces that set off that motion, the phonons' mean energy is 9 meV, and so the Huang–Rhys factor is 76. That makes the band 0.19 eV wide at half its height in the cold, and 0.46 eV at 300 K. The two states' parabolas cross 0.13 eV up, which is the classical barrier to capture without light. Any error in HSE06's gap passes into these energies. Stiff modes rule the phonons' mean energy, so the Huang–Rhys factor is a lower bound. In our tests in GaN, this method's emission peaks were 0.15 to 0.9 eV too low.", "That near the valence-band top, and at so high a charge, (+2/+1) may not lie in the gap at all, given the error of the correction for the cell's size.", "The level (+2/+1) lies inside r²SCAN's own valence band, and would leave the gap if it moved with that edge to HSE06's. The charge −1 is stable by only 0.07 eV, which is within this method's error, so it may not be stable at all. Places off the site weren't searched at a charge of +4, and so small an ion may lie lower at one. Only the nearest neighbours are listed, so longer bonds may be left out."]}, "run_times": {"this_property": ["Our DFT code, r²SCAN single point, 2 runs (8 atoms): 7 s (36 k-points) and 10 s (147 k-points) on 4 vCPUs (AMD EPYC).", "Our DFT code, r²SCAN single point with band energies, 3 runs (8 atoms): from 8 s (36 k-points, bands at 3 k-points) to 14 s (36 k-points, bands at 39 k-points) on 4 vCPUs, summing to 34 s.", "Our DFT code, HSE06 single point (8 atoms, 75 k-points): 38 s on 16 vCPUs (AMD EPYC).", "Our DFT code, r²SCAN DFPT Γ-point phonons, permittivity and Born charges with their ground state (8 atoms, 5×5×5 k-mesh, 7×7×7 k-mesh for the density and further k-points of its own for the field's response): 1.8 min on 16 vCPUs (AMD EPYC).", "pydefect, finite-size charge corrections, 26 runs: 2 to 3 s each on 4 vCPUs, summing to 55 s.", "Its runs, timed or not, include those on the perfect crystal, and any on an element, but not those behind its hull of competing phases."]}}